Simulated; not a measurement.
{"formula": "ZnHPO4·H2O", "space_group": "P-1", "property": "effective masses", "method": {"name": "r²SCAN+rVV10 without spin–orbit coupling or phonons, as the bare bands' conductivity masses, averaged over each edge's carriers at 300 K", "program": "The DFT code and BoltzTraP2 26.3.1", "known_error": "We have no test on bands as narrow as its holes', whose masses depend strongly on the functional, and whose real carriers often hop as small polarons, while in our tests the electrons' masses of 12 semiconductors were 8% off HSE06's."}, "notes": ["A carrier's mass is the harmonic mean over directions.", "The distance to the next band is the least at one k-point, among the states within 0.1 eV of the edge.", "Values are capped at 50 mₑ. A heavier mass is only rough, and the interpolation's noise can make it far too light.", "Coordinates of k are in the reciprocal axes of the conventional cell.", "The remaining notes are on the crystal's structure and ground state.", "The gap in r²SCAN+rVV10 is typically 20 to 30% too narrow, by our tests."], "values": {"electron_mass_mₑ": 0.47, "electron_masses_by_direction_mₑ": {"at 19° from [110]": 0.46, "across that direction": 0.48}, "electron_mass_within_layers_mₑ": 0.47, "electron_density_of_states_mass_mₑ": 0.47, "effective_density_of_conduction_states_at_300_K_per_cm3": 8.1e+18, "conduction_bottom_at": "Γ", "distance_to_the_next_conduction_band_eV": 1.18, "hole_mass_mₑ": 8.6, "hole_masses_by_direction_mₑ": {"at 17° from a": 4.1, "at 17° from [1−10]": 11, "normal to the ab plane": "over 50"}, "hole_mass_within_layers_mₑ": 5.9, "hole_density_of_states_mass_mₑ": 10, "effective_density_of_valence_states_at_300_K_per_cm3": 8.2e+20, "valence_top_at": "near k = (0.4, 0.25, 0.26)", "distance_to_the_next_valence_band_eV": 0.03}, "structure": {"cell": {"a": 6.389, "b": 7.648, "c": 12.286, "alpha": 72.59, "beta": 80.38, "gamma": 81.11}, "sites": [["Zn", "2i", 0.0043, 0.0542, 0.3016], ["Zn", "2i", 0.1413, 0.675, 0.9471], ["Zn", "2i", 0.3476, 0.8828, 0.0905], ["H", "2i", -0.0008, 0.79, 0.5286], ["H", "2i", 0.1802, 0.2867, 0.369], ["H", "2i", 0.1783, 0.5235, 0.7758], ["H", "2i", 0.2752, 1.0151, 0.5128], ["H", "2i", 0.3019, 0.2954, 0.6953], ["H", "2i", 0.3436, 0.6678, 0.7527], ["H", "2i", 0.3611, 0.4076, 0.4971], ["H", "2i", 0.3779, 0.0602, 0.6045], ["H", "2i", 0.3511, 0.4996, 0.2106], ["P", "2i", 0.1501, 0.1362, 0.8652], ["P", "2i", 0.3141, 0.6798, 0.3656], ["P", "2i", 0.3444, 0.287, 0.1132], ["O", "2i", 0.0624, 0.8115, 0.0675], ["O", "2i", 0.0968, 0.1832, 0.4043], ["O", "2i", 0.1408, 0.9708, 0.822], ["O", "2i", 0.1216, 0.8083, 0.3966], ["O", "2i", 0.1616, 0.4058, 0.0496], ["O", "2i", 0.1809, 0.3118, 0.7589], ["O", "2i", 0.1947, 0.6468, 0.7816], ["O", "2i", 0.2715, 0.4758, 0.4345], ["O", "2i", 0.3019, 0.9668, 0.5928], ["O", "2i", 0.2814, 0.0925, 0.1758], ["O", "2i", 0.3321, 0.0994, 0.9379], ["O", "2i", 0.3416, 0.6841, 0.2387], ["O", "2i", 0.3719, 0.3632, 0.2165], ["O", "2i", 0.4446, 0.7102, 0.966], ["O", "2i", 0.4796, 0.2797, 0.6019]], "relaxed_in": "r²SCAN+rVV10", "starting_structure": "a calculated one from the Materials Project"}, "ground_state": {"method": "r²SCAN+rVV10", "program": "dft", "energy_above_hull_meV_per_atom": 0, "magnetic_order": "none"}, "notes_on_the_results": {"notes": ["Holes, whose edge lies at a point near k = (0.4, 0.25, 0.26): 4.09 mₑ at 17° from a, 10.8 at 17° from [1−10] and 97 normal to the ab plane, with a harmonic mean of 8.64. Within the layers the mass runs from 4.09 mₑ at 17° from a to 10.8 at 17° from [1−10], with a harmonic mean of 5.94. Their density-of-states mass, with all bands and valleys, is 10.2 mₑ. At the edge's own wavevector, the next band lies 0.11 eV lower. Among the states within 0.1 eV of the edge, that vertical distance falls to about 0.03 eV."]}, "run_times": {"this_property": ["r²SCAN+rVV10 single point with band energies, 6 runs (60 atoms, 18 k-points): from 10 s (bands at 1 k-point) to 2.1 min (bands at 304 k-points) on 16 vCPUs (AMD EPYC), summing to 7.1 min.", "BoltzTraP2, band interpolation and Boltzmann transport (60 atoms, 8 bands, 578 irreducible k-points): 5 s on 4 vCPUs (Intel Xeon).", "Together these used 1.9 vCPU-hours."]}}